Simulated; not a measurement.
{"formula": "CaAlSi", "space_group": "P-6m2", "property": "surface energy and work function", "of": {"face": "(1 0 -1 0)", "terminations": ["half a plane of Ca, with Al at 1.21 Å beneath it as cut", "half a plane of Ca, with Si at 1.21 Å beneath it as cut"]}, "method": {"name": "r²SCAN on a slab", "program": "dft", "known_error": "In our r²SCAN tests, work functions were 0.2 eV too low on average and up to 0.7 (37 faces of 16 crystals), and five elements' mean surface energies within 21% of measurement; compounds' are untested."}, "notes": ["The surface stress is rough: in our test on one face of a metal, it went from 0.8 to 1.9 N/m with the mesh and the thickness.", "The cut leaves half of one plane on each side, and a face that ends in a whole plane can have very different values.", "The cut breaks 16.3 Ca–Al (3.27 Å), 16.3 Ca–Si (3.27 Å) and 5.4 Al–Si (2.42 Å) bonds per nm², for the two new faces together.", "The slab's two sides differ, so its energy and stress are their means, and any pair of numbers is in the order of the terminations.", "The slab is bare and stoichiometric. A learned potential (PET-OMat) chose its cut and starting positions, from which r²SCAN relaxed it, with its middle held. A reconstruction may have been missed, and no other thickness was tried."], "values": {"mean_surface_energy_J_per_m2": 1.1, "work_function_eV": [3.39, 2.98], "mean_tensile_surface_stress_averaged_over_directions_N_per_m": 0.9, "outer_atoms_move_out_from_slab_middle_A": [{"Ca": -0.17}, {"Ca": -0.22}]}, "structure": {"cell": {"a": 4.193, "c": 4.396}, "sites": [["Ca", "1a", 0, 0, 0], ["Al", "1d", "1/3", "2/3", 0.5], ["Si", "1f", "2/3", "1/3", 0.5]], "relaxed_in": "r²SCAN", "starting_structure": "a calculated one from the Materials Project", "slab": {"atoms": 24, "thickness_A": 14.5, "surface_cell": {"a": 4.19, "b": 8.79, "gamma": 90.0}}}, "ground_state": {"method": "r²SCAN", "program": "dft", "energy_above_hull_meV_per_atom": 0, "magnetic_order": "none"}, "notes_on_the_results": {"notes": ["Another cut of this face gives 1.22 J/m², as the mean of its two sides."]}, "run_times": {"this_property": ["The learned potential PET-OMat, first guess at the structure, which DFT may not use (3 atoms): 11 s on 4 vCPUs (AMD EPYC).", "The learned potential PET-OMat, screening and relaxations of candidate slabs, 3 runs (at most 112 atoms): from 37 s (1 face) to 1.8 min (12 faces) on 16 vCPUs, summing to 3.0 min.", "r²SCAN relaxation in a fixed cell, 4 runs (cell with vacuum): from 10 s (12 atoms, 81 k-points, 4 steps) to 35 s (18 atoms, 81 k-points, 4 steps) on 16 vCPUs (AMD EPYC), summing to 82 s.", "r²SCAN single point, 5 runs: from 9 s (3 atoms, 2,535 k-points) to 65 s (3 atoms, 4,056 k-points) on 4 vCPUs (AMD EPYC), summing to 3.0 min.", "r²SCAN single point, 3 runs (cell with vacuum): from 11 s (12 atoms, 169 k-points) to 31 s (18 atoms, 169 k-points) on 16 vCPUs (AMD EPYC), summing to 60 s.", "Together these used 99 vCPU-minutes.", "These runs were for 4 cuts of its faces together."]}}